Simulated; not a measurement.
{"formula": "BaMgF4", "space_group": "Cmc2_1", "property": "the electronic and static permittivities, Born charges and optical vibrations at Γ", "method": {"name": "the dielectric response, starting from the crystal as relaxed in PBE0", "program": "our DFT code", "run_in": "PBE0", "as_run": ["Our DFT code calculated the response to a field and the vibrations at Γ by perturbation theory in PBE0, for the relaxed crystal. The force constants come from a coarser k-mesh than usual, and are corrected by the change that r²SCAN shows between the two."], "by_quantity": ["birefringence: PBE0, of the electrons alone, at long wavelengths; in size", "refractive index: PBE0, of the electrons alone, at long wavelengths"], "in_general": "Perturbation theory gives the electronic permittivity and, except in most magnets, the Born charges. Where it can't take the ground state's functional, another stands in. Harmonic vibrations give the ions' part. Against measurements, r²SCAN's electronic permittivity was typically 5% off (HSE06's 2%), at worst 31% high or 66% low, and the top frequency 3%. Across 120 crystals, r²SCAN's static permittivity was typically 4% off below 20, and 21% above. Our DFT code gives the electrons' response and force constants. A repeat uses VASP. Our own scripts take slopes where runs give only forces or Berry phases, impose symmetry and sum rules, find the modes, and apply Gonze and Lee's formulas."}, "notes": ["Our DFT code calculated the response to a field and the vibrations at Γ by perturbation theory in PBE0, for the relaxed crystal. The force constants come from a coarser k-mesh than usual, and are corrected by the change that r²SCAN shows between the two."], "values": {"electronic_permittivity": 2.15, "static_permittivity": 11.8, "refractive_index": 1.466, "birefringence": 0.03, "lowest_optical_vibration_at_Γ_in_cm⁻¹": 48, "highest_vibration_at_Γ_without_the_longitudinal_shift_in_cm⁻¹": 493, "highest_vibration_at_Γ_with_the_longitudinal_shift_in_cm⁻¹": 550}, "structure": {"cell": {"a": 4.114, "b": 14.705, "c": 5.856}, "sites": [["Ba", "4a", 0, 0.1506, 0], ["Mg", "4a", 0, 0.4161, 0.0424], ["F", "4a", 0, 0.0791, 0.5562], ["F", "4a", 0, 0.3044, 0.2321], ["F", "4a", 0, 0.338, 0.774], ["F", "4a", 0, 0.4729, 0.3582]], "relaxed_in": "PBE0", "starting_structure": "a measured one from the Crystallography Open Database"}, "notes_on_the_results": {"notes": ["Electronic permittivity ε∞, with the ions held: 2.19 along a, 2.10 along b and 2.16 along c, with a mean of 2.15. Well below the gap and above the vibrations, the mean gives a refractive index of 1.466, and the birefringence is 0.030.", "Born charges in e, as means over directions: Ba +2.60 (principal values +2.28, +2.69 and +2.82), Mg +2.03, F1 −1.13 (principal values −1.30, −1.18 and −0.90), F2 −1.20 (principal values −1.40, −1.20 and −1.00), F3 −1.19 (principal values −1.30, −1.29 and −0.97), F4 −1.12. For a shift and a field along c they are +2.61, +2.09, −1.14, −1.18, −1.29 and −1.08.", "Static permittivity, with the ions free and the cell held: 8.19 along a, 19.0 along b and 8.32 along c, with a mean of 11.8. Of the 9.70 that the ions add to the mean, 4.42 comes from the vibration at 48 cm⁻¹ (kinetic energy 55% Ba and 41% F), 0.92 from that at 266 cm⁻¹ (55% Mg and 44% F) and 0.87 from that at 154 cm⁻¹ (62% F and 28% Ba). The polar vibrations' mean frequency, weighted by what each adds and taken over inverse squares, is 67 cm⁻¹.", "Optical vibrations at Γ, without the longitudinal shift, run from 48 to 493 cm⁻¹, and number 33. The lowest one's kinetic energy is 55% Ba and 41% F, and the highest one's 66% F and 33% Mg. With the field that a long polar wave brings, the highest frequency in any direction is 550 cm⁻¹, and that vibration's kinetic energy is 52% Mg and 48% F."]}, "run_times": {"this_calculation": ["Our DFT code, PBE0 DFPT Γ-point phonons with their ground state (12 atoms, 36 k-points): 14 min on 16 vCPUs (Intel Xeon).", "Our DFT code, r²SCAN DFPT Γ-point phonons with their ground state, 2 runs (12 atoms): 53 s (36 k-points) and 2.0 min (48 k-points) on 16 vCPUs.", "Our DFT code, PBE0 single point (12 atoms, 20 k-points): 13 s on 16 vCPUs (AMD EPYC).", "Our DFT code, PBE0 DFPT permittivity and Born charges with their ground state (12 atoms, 20 k-points): 82 s on 16 vCPUs (AMD EPYC).", "Together these used 4.9 vCPU-hours."]}}